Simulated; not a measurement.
{"formula": "Cu2VO5", "space_group": "Pnnm", "property": "magnetic ground state among collinear orders", "method": {"name": "r²SCAN", "program": "dft", "known_error": "On insulators without a U in our tests, it told rightly whether a magnet has a net moment or is an antiferromagnet in 124 of 135, missed measured ordered moments by 0.4 μB on average, and gave an order to 9 of 22 that really have none. Its competing phases and elements may have used one too. Put on one zero, their energies agreed within 0.13 meV per atom in nine of ten, but about one magnetic run in fifty ended in another state."}, "notes": ["The moments are spins alone, and a site's is that within a sphere whose radius is about 0.4 of its atom's shortest bond.", "A label such as Cu2 counts that element's sites, in the structure's order."], "caution": "Some of these results are doubtful; see the notes after them.", "values": {"magnetic_order": "antiferromagnetic", "kind_of_order_is_decided_in_this_method": true, "net_moment_μB_per_formula_unit": 0.0, "site_moments_μB": {"Cu2": [0.5, -0.5]}, "list_of_orders": [{"order": "the ground state's order (spins opposed in all of the Cu2–Cu2 pairs at 2.95 Å, none at 5.62 Å and all at 5.65 Å)", "energy_meV_per_magnetic_atom": -38}, {"order": "spins opposed in all of the Cu2–Cu2 pairs at 2.95 Å, 2/3 at 5.62 Å and none at 5.65 Å", "energy_meV_per_magnetic_atom": -37}, {"order": "spins opposed in all of the Cu2–Cu2 pairs at 2.95 Å, 2/3 at 5.62 Å and half at 5.65 Å", "energy_meV_per_magnetic_atom": -36}, {"order": "spins opposed in none of the Cu2–Cu2 pairs at 2.95 Å, 1/3 at 5.62 Å and half at 5.65 Å", "energy_meV_per_magnetic_atom": -31}, {"order": "parallel spins (0.6 μB on Cu)", "energy_meV_per_magnetic_atom": 0}]}, "structure": {"cell": {"a": 8.072, "b": 9.13, "c": 5.629}, "sites": [["Cu", "4e", 0, 0, 0.248], ["Cu", "4g", 0.3557, 0.1005, 0], ["V", "4g", 0.2685, 0.7449, 0], ["O", "4g", 0.1259, 0.07, 0], ["O", "4g", 0.3705, 0.5712, 0], ["O", "4g", 0.4069, 0.8947, 0], ["O", "8h", 0.1501, 0.7548, 0.2415]], "relaxed_in": "r²SCAN", "starting_structure": "a calculated one from the Alexandria database"}, "ground_state": {"method": "r²SCAN", "program": "dft", "energy_above_hull_meV_per_atom": 53}, "notes_on_the_results": {"notes": ["By their coarse meshes of k-points, the list's energies can be several meV off.", "Spins are opposed in all of the Cu2–Cu2 pairs at 2.97 Å. The spins form alternating (010) layers, 1.8 to 2.7 Å apart.", "This is the lowest state found from 14 collinear starts. The list's distances and energies, per magnetic atom, are from rougher runs with fewer k-points, on the structure relaxed from parallel spins. With the two compared states relaxed and with the full k-points, this state lies 45 meV per magnetic atom below parallel spins. The list leaves out further states, from −5.4 up. In the list, the state at 0 is a metal. The atoms that count as magnetic here are half of the Cu.", "Without a U, the gap in r²SCAN of a compound with moments on an open d shell can be several times too narrow."]}}